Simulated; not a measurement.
{"formula": "VO(H2PO4)2", "space_group": "P4/ncc", "property": "magnetic ordering temperature, exchange couplings and magnons", "method": {"name": "r²SCAN+U (U = 1 eV on V) fit to collinear orders' energies, with a classical Monte Carlo", "program": "The DFT code and UppASD 6.0.2", "known_error": "On oxides and fluorides with a U it was mostly too low, and came within a quarter of the measured ordering temperature for 7 of 9 in our first test but only 1 of 11 in a second, where it gave 0.1 to 2 times the measured one, and it was far too high for a ferromagnetic iodide."}, "notes": ["These values belong to the calculated collinear order, which may well not be the real one, and another order would have others.", "The couplings are from the energies of collinear orders, with the relaxed crystal held. 12 runs were made, in cells of up to 128 atoms. The k-meshes have 8 to 27 points.", "The magnons are from linear spin-wave theory without anisotropy.", "The Curie–Weiss temperature is much rougher than an ordering temperature, and can have the wrong sign where couplings compete.", "A coupling's neighbours are the number of such pairs that an atom of its first site has, on average.", "With the same couplings, quantum spins S would have mean-field and Curie–Weiss temperatures (S + 1)/S times as large as these classical ones.", "With a U the couplings and magnons may still be too strong. Classical spins order too low, which can hide that in the temperature.", "The remaining notes are on the crystal's structure and ground state.", "r²SCAN+U can choose the wrong magnetic order, or give one to a crystal that really has none.", "A U can give moments to a compound with one d electron that really has none, as it does the metal SrVO₃, and VO₂, whose ions really pair."], "caution": "The crystal's structure or ground state is in some doubt; see the notes after the results.", "values": {"neel_temperature_K": 1.3, "mean_field_temperature_K": 1.9, "curie_weiss_temperature_K": 0.1, "model_keeps_the_order": true, "magnon_bandwidth_meV": 1.5, "fastest_magnon_speed_km_per_s": 0.31, "mean_spins_with_what_they_induce_μB": {"V": 1.0}, "chief_couplings": [{"pair": "V–V", "distance_Å": 3.92, "neighbours": 2, "spins": "parallel", "J_meV": 0.13}, {"pair": "V–V", "distance_Å": 6.4, "neighbours": 4, "spins": "opposed", "J_meV": -0.05}, {"pair": "V–V", "distance_Å": 7.07, "neighbours": 4, "spins": "opposed", "J_meV": 0.0}, {"pair": "V–V", "distance_Å": 7.92, "neighbours": 4, "spins": "opposed", "J_meV": 0.0}]}, "structure": {"origin_choice": 2, "cell": {"a": 8.98, "c": 7.837}, "sites": [["V", "4c", 0.25, 0.25, 0.1984], ["H", "16g", 0.0779, 0.7125, 0.0554], ["P", "8f", 0.5402, 0.4598, 0.25], ["O", "4c", 0.25, 0.25, 0.4931], ["O", "16g", 0.0732, 0.1238, 0.7423], ["O", "16g", 0.1141, 0.6138, 0.0874]], "relaxed_in": "r²SCAN+U (U = 1 eV on V)", "starting_structure": "a measured one from the Crystallography Open Database"}, "ground_state": {"method": "r²SCAN+U", "program": "dft", "energy_above_hull_meV_per_atom": 0, "magnetic_order": "antiferromagnetic", "kind_of_order_is_decided_in_this_method": false}, "notes_on_the_results": {"notes": ["They are fitted to E = −Σ J e·e over pairs of unit vectors, so a positive J favours parallel spins. There are 5 couplings, out to 7.9 Å, which take in those of longer bonds. Of the couplings, 1 is too small to tell from none, and taken as none. The fit misses the energies by 0.00 meV per spin, where those energies span 0.47 meV per spin.", "All of one atom's couplings add up to: V +0.48 meV. In such a sum each counts as positive where it favours this order. In the model, parallel spins lie 0.23 meV per spin above this order, with the structure held.", "In the model this order is stable against every small turn, so no spiral, canting or other order lies lower.", "The remaining notes are on the crystal's structure and ground state.", "The magnetic order is undecided, since the lowest states are too close to rank with confidence."]}, "run_times": {"this_property": ["r²SCAN+U single point, 12 runs (spin-polarised): from 16 s (64 atoms, 3×3×3 k-mesh) to 92 s (128 atoms, 8 k-points) on 16 vCPUs (Intel Xeon), summing to 7.6 min.", "UppASD, classical Heisenberg Monte Carlo temperature scan with the model's ground state and spin waves (4 spins and 28 couplings per cell, supercells of some thousands of spins): 16 s on 16 vCPUs (AMD EPYC).", "Together these used 2.1 vCPU-hours."]}}